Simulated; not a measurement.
{"series": "infrared bands: on β-Si₃N₄(0001) with 6.0 NH₂ and 6.0 NH per nm²: a surface N displaces CO from a precursor of Ru", "what_changes": "the rest of the precursor", "about": "These values are gathered from the members' own records, and the series may have further members that aren't given here. A pair of members is compared in the methods that have both. The methods disagree on it if two put it in opposite orders, each by more than any stated margin, and it's otherwise too close to tell if one is within that margin. Signs are counted likewise. A percentage is null where the mean size is within the margin. Agreement between methods doesn't show that they're right.", "quantities": [{"quantity": "the harmonic wavenumber of the mean N–H stretch of hydrogen-bonded NH₂ on A, after the step, in cm⁻¹", "methods_and_checks": ["Plane-wave PAW DFT on slabs in VASP 6.6.1, with each method's force constants at its own minimum, for the atoms around the named group alone. In the quantity's name, M stands for an added group's central atom, A for one of the face's own atoms other than C, N, O or a chalcogen, and Hal for a halogen. A mean is over r²SCAN+rVV10's modes of that motion, by our code's assignment, whatever their phase or intensity, so neither it nor a highest mode need be where a member's band peaks. The other methods' modes are matched to those. Anharmonicity, which these values lack, lowers a stretch of H by about 4%, or more if it's hydrogen-bonded. Against 27 measured bands of groups on oxides and nitrides, mostly as powders or films, r²SCAN+rVV10's wavenumbers (with anharmonicity for stretches of H, and otherwise harmonic) are a median 1.5% off, or 27 cm⁻¹, with 11 too high. 25 are within 6%, and the worst is 9% off. Of 24 differences of 20 cm⁻¹ or more between like bands, 19 have the right sign, and their median error is 60%. 2 more measured bands couldn't be matched with a calculated one. 1 hadn't finished, and couldn't turn the verdict. That missed our marks, which were a median of 2.5%, nine in ten within 6%, four signs in five, and differences to 50%."], "members": [{"member": "Ru(chd)(CO)₃", "note": "Here it's the mean N–H stretch of hydrogen-bonded NH₂ on Si.", "r²SCAN+rVV10": 3590.0, "rev-vdW-DF2": 3483.0, "PBEsol": 3460.0}, {"member": "Ru(dmbd)(CO)₃", "note": "Here it's the mean N–H stretch of hydrogen-bonded NH₂ on Si.", "r²SCAN+rVV10": 3583.0, "rev-vdW-DF2": 3475.0, "PBEsol": 3464.0}], "agreement": {"margin": 10.0, "all methods": {"on_each_member's_sign": {"agree": 2, "disagree": 0}, "on_each_pair's_order": {"agree": 0, "disagree": 0, "too_close_to_tell": 1}}, "rev-vdW-DF2 against r²SCAN+rVV10": {"on_each_member's_sign": {"agree": 2, "disagree": 0}, "on_each_pair's_order": {"agree": 0, "disagree": 0, "too_close_to_tell": 1}, "mean_difference": -108.0, "mean_absolute_difference_as_percent_of_the_mean_size": 3.0, "mean_absolute_difference_in_changes_between_members_as_percent_of_their_mean_size": null}, "PBEsol against r²SCAN+rVV10": {"on_each_member's_sign": {"agree": 2, "disagree": 0}, "on_each_pair's_order": {"agree": 0, "disagree": 0, "too_close_to_tell": 1}, "mean_difference": -124.0, "mean_absolute_difference_as_percent_of_the_mean_size": 3.5, "mean_absolute_difference_in_changes_between_members_as_percent_of_their_mean_size": null}}}, {"quantity": "the harmonic wavenumber of the mean N–H stretch of NH₂ on A, after the step, in cm⁻¹", "methods_and_checks": ["Plane-wave PAW DFT on slabs in VASP 6.6.1, with each method's force constants at its own minimum, for the atoms around the named group alone. In the quantity's name, M stands for an added group's central atom, A for one of the face's own atoms other than C, N, O or a chalcogen, and Hal for a halogen. A mean is over r²SCAN+rVV10's modes of that motion, by our code's assignment, whatever their phase or intensity, so neither it nor a highest mode need be where a member's band peaks. The other methods' modes are matched to those. Anharmonicity, which these values lack, lowers a stretch of H by about 4%, or more if it's hydrogen-bonded. Against 27 measured bands of groups on oxides and nitrides, mostly as powders or films, r²SCAN+rVV10's wavenumbers (with anharmonicity for stretches of H, and otherwise harmonic) are a median 1.5% off, or 27 cm⁻¹, with 11 too high. 25 are within 6%, and the worst is 9% off. Of 24 differences of 20 cm⁻¹ or more between like bands, 19 have the right sign, and their median error is 60%. 2 more measured bands couldn't be matched with a calculated one. 1 hadn't finished, and couldn't turn the verdict. That missed our marks, which were a median of 2.5%, nine in ten within 6%, four signs in five, and differences to 50%."], "members": [{"member": "Ru(chd)(CO)₃", "note": "Here it's the mean N–H stretch of NH₂ on Si.", "r²SCAN+rVV10": 3525.0, "rev-vdW-DF2": 3419.0, "PBEsol": 3444.0}, {"member": "Ru(dmbd)(CO)₃", "note": "Here it's the mean N–H stretch of NH₂ on Si.", "r²SCAN+rVV10": 3519.0, "rev-vdW-DF2": 3420.0, "PBEsol": 3442.0}], "agreement": {"margin": 10.0, "all methods": {"on_each_member's_sign": {"agree": 2, "disagree": 0}, "on_each_pair's_order": {"agree": 0, "disagree": 0, "too_close_to_tell": 1}}, "rev-vdW-DF2 against r²SCAN+rVV10": {"on_each_member's_sign": {"agree": 2, "disagree": 0}, "on_each_pair's_order": {"agree": 0, "disagree": 0, "too_close_to_tell": 1}, "mean_difference": -102.0, "mean_absolute_difference_as_percent_of_the_mean_size": 2.9, "mean_absolute_difference_in_changes_between_members_as_percent_of_their_mean_size": null}, "PBEsol against r²SCAN+rVV10": {"on_each_member's_sign": {"agree": 2, "disagree": 0}, "on_each_pair's_order": {"agree": 0, "disagree": 0, "too_close_to_tell": 1}, "mean_difference": -79.0, "mean_absolute_difference_as_percent_of_the_mean_size": 2.2, "mean_absolute_difference_in_changes_between_members_as_percent_of_their_mean_size": null}}}, {"quantity": "the harmonic wavenumber of the mean N–H stretch of hydrogen-bonded NH on two A, after the step, in cm⁻¹", "methods_and_checks": ["Plane-wave PAW DFT on slabs in VASP 6.6.1, with each method's force constants at its own minimum, for the atoms around the named group alone. In the quantity's name, M stands for an added group's central atom, A for one of the face's own atoms other than C, N, O or a chalcogen, and Hal for a halogen. A mean is over r²SCAN+rVV10's modes of that motion, by our code's assignment, whatever their phase or intensity, so neither it nor a highest mode need be where a member's band peaks. The other methods' modes are matched to those. Anharmonicity, which these values lack, lowers a stretch of H by about 4%, or more if it's hydrogen-bonded. Against 27 measured bands of groups on oxides and nitrides, mostly as powders or films, r²SCAN+rVV10's wavenumbers (with anharmonicity for stretches of H, and otherwise harmonic) are a median 1.5% off, or 27 cm⁻¹, with 11 too high. 25 are within 6%, and the worst is 9% off. Of 24 differences of 20 cm⁻¹ or more between like bands, 19 have the right sign, and their median error is 60%. 2 more measured bands couldn't be matched with a calculated one. 1 hadn't finished, and couldn't turn the verdict. That missed our marks, which were a median of 2.5%, nine in ten within 6%, four signs in five, and differences to 50%."], "members": [{"member": "Ru(chd)(CO)₃", "note": "Here it's the mean N–H stretch of hydrogen-bonded NH on two Si.", "r²SCAN+rVV10": 3507.0, "rev-vdW-DF2": 3384.0, "PBEsol": 3343.0}, {"member": "Ru(dmbd)(CO)₃", "note": "Here it's the mean N–H stretch of hydrogen-bonded NH on two Si.", "r²SCAN+rVV10": 3522.0, "rev-vdW-DF2": 3404.0, "PBEsol": 3375.0}], "agreement": {"margin": 10.0, "all methods": {"on_each_member's_sign": {"agree": 2, "disagree": 0}, "on_each_pair's_order": {"agree": 1, "disagree": 0}}, "rev-vdW-DF2 against r²SCAN+rVV10": {"on_each_member's_sign": {"agree": 2, "disagree": 0}, "on_each_pair's_order": {"agree": 1, "disagree": 0}, "mean_difference": -120.0, "mean_absolute_difference_as_percent_of_the_mean_size": 3.4, "mean_absolute_difference_in_changes_between_members_as_percent_of_their_mean_size": 33.3}, "PBEsol against r²SCAN+rVV10": {"on_each_member's_sign": {"agree": 2, "disagree": 0}, "on_each_pair's_order": {"agree": 1, "disagree": 0}, "mean_difference": -156.0, "mean_absolute_difference_as_percent_of_the_mean_size": 4.4, "mean_absolute_difference_in_changes_between_members_as_percent_of_their_mean_size": 113.3}}}, {"quantity": "the harmonic wavenumber of the mean N–H stretch of hydrogen-bonded NH₂ on A and M, after the step, in cm⁻¹", "methods_and_checks": ["Plane-wave PAW DFT on slabs in VASP 6.6.1, with each method's force constants at its own minimum, for the atoms around the named group alone. In the quantity's name, M stands for an added group's central atom, A for one of the face's own atoms other than C, N, O or a chalcogen, and Hal for a halogen. A mean is over r²SCAN+rVV10's modes of that motion, by our code's assignment, whatever their phase or intensity, so neither it nor a highest mode need be where a member's band peaks. The other methods' modes are matched to those. Anharmonicity, which these values lack, lowers a stretch of H by about 4%, or more if it's hydrogen-bonded. Against 27 measured bands of groups on oxides and nitrides, mostly as powders or films, r²SCAN+rVV10's wavenumbers (with anharmonicity for stretches of H, and otherwise harmonic) are a median 1.5% off, or 27 cm⁻¹, with 11 too high. 25 are within 6%, and the worst is 9% off. Of 24 differences of 20 cm⁻¹ or more between like bands, 19 have the right sign, and their median error is 60%. 2 more measured bands couldn't be matched with a calculated one. 1 hadn't finished, and couldn't turn the verdict. That missed our marks, which were a median of 2.5%, nine in ten within 6%, four signs in five, and differences to 50%."], "members": [{"member": "Ru(chd)(CO)₃", "note": "Here it's the mean N–H stretch of hydrogen-bonded NH₂ on Ru and Si.", "r²SCAN+rVV10": 3433.0, "rev-vdW-DF2": 3317.0, "PBEsol": 3289.0}, {"member": "Ru(dmbd)(CO)₃", "note": "Here it's the mean N–H stretch of hydrogen-bonded NH₂ on Ru and Si.", "r²SCAN+rVV10": 3428.0, "rev-vdW-DF2": 3306.0, "PBEsol": 3284.0}], "agreement": {"margin": 10.0, "all methods": {"on_each_member's_sign": {"agree": 2, "disagree": 0}, "on_each_pair's_order": {"agree": 0, "disagree": 0, "too_close_to_tell": 1}}, "rev-vdW-DF2 against r²SCAN+rVV10": {"on_each_member's_sign": {"agree": 2, "disagree": 0}, "on_each_pair's_order": {"agree": 0, "disagree": 0, "too_close_to_tell": 1}, "mean_difference": -119.0, "mean_absolute_difference_as_percent_of_the_mean_size": 3.5, "mean_absolute_difference_in_changes_between_members_as_percent_of_their_mean_size": null}, "PBEsol against r²SCAN+rVV10": {"on_each_member's_sign": {"agree": 2, "disagree": 0}, "on_each_pair's_order": {"agree": 0, "disagree": 0, "too_close_to_tell": 1}, "mean_difference": -144.0, "mean_absolute_difference_as_percent_of_the_mean_size": 4.2, "mean_absolute_difference_in_changes_between_members_as_percent_of_their_mean_size": null}}}, {"quantity": "the harmonic wavenumber of the highest heavy-atom stretch of CO on M, after the step, in cm⁻¹", "methods_and_checks": ["Plane-wave PAW DFT on slabs in VASP 6.6.1, with each method's force constants at its own minimum, for the atoms around the named group alone. In the quantity's name, M stands for an added group's central atom, A for one of the face's own atoms other than C, N, O or a chalcogen, and Hal for a halogen. A mean is over r²SCAN+rVV10's modes of that motion, by our code's assignment, whatever their phase or intensity, so neither it nor a highest mode need be where a member's band peaks. The other methods' modes are matched to those. Anharmonicity, which these values lack, lowers a stretch of H by about 4%, or more if it's hydrogen-bonded. Against 27 measured bands of groups on oxides and nitrides, mostly as powders or films, r²SCAN+rVV10's wavenumbers (with anharmonicity for stretches of H, and otherwise harmonic) are a median 1.5% off, or 27 cm⁻¹, with 11 too high. 25 are within 6%, and the worst is 9% off. Of 24 differences of 20 cm⁻¹ or more between like bands, 19 have the right sign, and their median error is 60%. 2 more measured bands couldn't be matched with a calculated one. 1 hadn't finished, and couldn't turn the verdict. That missed our marks, which were a median of 2.5%, nine in ten within 6%, four signs in five, and differences to 50%."], "members": [{"member": "Ru(chd)(CO)₃", "note": "Here it's the highest heavy-atom stretch of CO on Ru.", "r²SCAN+rVV10": 2017.0, "rev-vdW-DF2": 1958.0, "PBEsol": 1977.0}, {"member": "Ru(dmbd)(CO)₃", "note": "Here it's the highest heavy-atom stretch of CO on Ru.", "r²SCAN+rVV10": 2013.0, "rev-vdW-DF2": 1953.0, "PBEsol": 1973.0}], "agreement": {"margin": 10.0, "all methods": {"on_each_member's_sign": {"agree": 2, "disagree": 0}, "on_each_pair's_order": {"agree": 0, "disagree": 0, "too_close_to_tell": 1}}, "rev-vdW-DF2 against r²SCAN+rVV10": {"on_each_member's_sign": {"agree": 2, "disagree": 0}, "on_each_pair's_order": {"agree": 0, "disagree": 0, "too_close_to_tell": 1}, "mean_difference": -59.5, "mean_absolute_difference_as_percent_of_the_mean_size": 3.0, "mean_absolute_difference_in_changes_between_members_as_percent_of_their_mean_size": null}, "PBEsol against r²SCAN+rVV10": {"on_each_member's_sign": {"agree": 2, "disagree": 0}, "on_each_pair's_order": {"agree": 0, "disagree": 0, "too_close_to_tell": 1}, "mean_difference": -40.0, "mean_absolute_difference_as_percent_of_the_mean_size": 2.0, "mean_absolute_difference_in_changes_between_members_as_percent_of_their_mean_size": null}}}, {"quantity": "the harmonic wavenumber of the mean scissor of NH₂ on A and M, after the step, in cm⁻¹", "methods_and_checks": ["Plane-wave PAW DFT on slabs in VASP 6.6.1, with each method's force constants at its own minimum, for the atoms around the named group alone. In the quantity's name, M stands for an added group's central atom, A for one of the face's own atoms other than C, N, O or a chalcogen, and Hal for a halogen. A mean is over r²SCAN+rVV10's modes of that motion, by our code's assignment, whatever their phase or intensity, so neither it nor a highest mode need be where a member's band peaks. The other methods' modes are matched to those. Anharmonicity, which these values lack, lowers a stretch of H by about 4%, or more if it's hydrogen-bonded. Against 27 measured bands of groups on oxides and nitrides, mostly as powders or films, r²SCAN+rVV10's wavenumbers (with anharmonicity for stretches of H, and otherwise harmonic) are a median 1.5% off, or 27 cm⁻¹, with 11 too high. 25 are within 6%, and the worst is 9% off. Of 24 differences of 20 cm⁻¹ or more between like bands, 19 have the right sign, and their median error is 60%. 2 more measured bands couldn't be matched with a calculated one. 1 hadn't finished, and couldn't turn the verdict. That missed our marks, which were a median of 2.5%, nine in ten within 6%, four signs in five, and differences to 50%."], "members": [{"member": "Ru(chd)(CO)₃", "note": "Here it's the mean scissor of NH₂ on Ru and Si.", "r²SCAN+rVV10": 1587.0, "rev-vdW-DF2": 1544.0, "PBEsol": 1523.0}, {"member": "Ru(dmbd)(CO)₃", "note": "Here it's the mean scissor of NH₂ on Ru and Si.", "r²SCAN+rVV10": 1588.0, "rev-vdW-DF2": 1546.0, "PBEsol": 1523.0}], "agreement": {"margin": 10.0, "all methods": {"on_each_member's_sign": {"agree": 2, "disagree": 0}, "on_each_pair's_order": {"agree": 0, "disagree": 0, "too_close_to_tell": 1}}, "rev-vdW-DF2 against r²SCAN+rVV10": {"on_each_member's_sign": {"agree": 2, "disagree": 0}, "on_each_pair's_order": {"agree": 0, "disagree": 0, "too_close_to_tell": 1}, "mean_difference": -42.5, "mean_absolute_difference_as_percent_of_the_mean_size": 2.7, "mean_absolute_difference_in_changes_between_members_as_percent_of_their_mean_size": null}, "PBEsol against r²SCAN+rVV10": {"on_each_member's_sign": {"agree": 2, "disagree": 0}, "on_each_pair's_order": {"agree": 0, "disagree": 0, "too_close_to_tell": 1}, "mean_difference": -64.5, "mean_absolute_difference_as_percent_of_the_mean_size": 4.1, "mean_absolute_difference_in_changes_between_members_as_percent_of_their_mean_size": null}}}, {"quantity": "the harmonic wavenumber of the highest heavy-atom stretch of NH₂ on A and M, after the step, in cm⁻¹", "methods_and_checks": ["Plane-wave PAW DFT on slabs in VASP 6.6.1, with each method's force constants at its own minimum, for the atoms around the named group alone. In the quantity's name, M stands for an added group's central atom, A for one of the face's own atoms other than C, N, O or a chalcogen, and Hal for a halogen. A mean is over r²SCAN+rVV10's modes of that motion, by our code's assignment, whatever their phase or intensity, so neither it nor a highest mode need be where a member's band peaks. The other methods' modes are matched to those. Anharmonicity, which these values lack, lowers a stretch of H by about 4%, or more if it's hydrogen-bonded. Against 27 measured bands of groups on oxides and nitrides, mostly as powders or films, r²SCAN+rVV10's wavenumbers (with anharmonicity for stretches of H, and otherwise harmonic) are a median 1.5% off, or 27 cm⁻¹, with 11 too high. 25 are within 6%, and the worst is 9% off. Of 24 differences of 20 cm⁻¹ or more between like bands, 19 have the right sign, and their median error is 60%. 2 more measured bands couldn't be matched with a calculated one. 1 hadn't finished, and couldn't turn the verdict. That missed our marks, which were a median of 2.5%, nine in ten within 6%, four signs in five, and differences to 50%."], "members": [{"member": "Ru(chd)(CO)₃", "note": "Here it's the highest heavy-atom stretch of NH₂ on Ru and Si.", "r²SCAN+rVV10": 775.0, "rev-vdW-DF2": 745.0, "PBEsol": 754.0}, {"member": "Ru(dmbd)(CO)₃", "note": "Here it's the highest heavy-atom stretch of NH₂ on Ru and Si.", "r²SCAN+rVV10": 761.0, "rev-vdW-DF2": 733.0, "PBEsol": 742.0}], "agreement": {"margin": 10.0, "all methods": {"on_each_member's_sign": {"agree": 2, "disagree": 0}, "on_each_pair's_order": {"agree": 1, "disagree": 0}}, "rev-vdW-DF2 against r²SCAN+rVV10": {"on_each_member's_sign": {"agree": 2, "disagree": 0}, "on_each_pair's_order": {"agree": 1, "disagree": 0}, "mean_difference": -29.0, "mean_absolute_difference_as_percent_of_the_mean_size": 3.8, "mean_absolute_difference_in_changes_between_members_as_percent_of_their_mean_size": 14.3}, "PBEsol against r²SCAN+rVV10": {"on_each_member's_sign": {"agree": 2, "disagree": 0}, "on_each_pair's_order": {"agree": 1, "disagree": 0}, "mean_difference": -20.0, "mean_absolute_difference_as_percent_of_the_mean_size": 2.6, "mean_absolute_difference_in_changes_between_members_as_percent_of_their_mean_size": 14.3}}}]}